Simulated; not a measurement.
{"formula": "ZrCu", "space_group": "P2_1/m", "property": "Bader charges", "method": {"name": "r²SCAN, with Bader's analysis of the density", "program": "our DFT code", "known_error": "In our tests on over 100 crystals, our DFT code's and VASP's mean charges of an element differed by 0.01 e in the median, and by about 0.3 e at most, in perchlorates, where our DFT code's match a calculation with all the electrons."}, "notes": ["A Bader charge is not an oxidation state: in a salt it's usually smaller, and in an alloy it also counts how the atoms share the space.", "Our own script averages the atoms' charges, and gives any maximum of the density on a bond between two like atoms of a non-metal or metalloid to those atoms.", "Electrons between the atoms, as in an electride, count as an atom's unless the density has a maximum there."], "values": {"mean_charges_e": {"Zr": 1.25, "Cu": -1.25}, "mean_basin_volumes_Å3": {"Zr": 16.4, "Cu": 18.5}}, "structure": {"cell": {"a": 3.282, "b": 4.125, "c": 5.289, "beta": 103.26}, "sites": [["Zr", "2e", 0.1378, 0.25, 0.298], ["Cu", "2e", 0.4366, 0.25, 0.8559]], "relaxed_in": "r²SCAN", "starting_structure": "a calculated one from the Materials Project"}, "ground_state": {"method": "r²SCAN", "program": "our DFT code", "energy_above_hull_meV_per_atom": 30, "magnetic_order": "none"}, "notes_on_the_results": {"notes": ["The remaining notes are on the crystal's structure and ground state.", "Another structure of this formula, one from the Materials Project in space group Cm, lies 8 meV per atom below the crystal."]}, "run_times": {"this_property": ["Our DFT code, r²SCAN single point with Bader charges (4 atoms, 2,992 k-points): 8 s on 16 vCPUs (AMD EPYC)."]}}